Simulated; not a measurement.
{"formula": "CaLaMnSnO6", "space_group": "P1", "property": "piezoelectric response", "method": {"name": "r²SCAN+U (U = 1.7 eV on Mn), from the Berry phases and stresses of strained cells, the Born charges and the vibrations at Γ, at 0 K, with those charges from Berry phases, and with the electronic permittivity in HSE06, in its magnetic order", "program": "dft", "known_error": "In our tests of r²SCAN on three crystals like wurtzite, d₃₃ was 2 to 20% from the measured one, and a soft crystal's coefficients, or those whose electrons' and atoms' parts largely cancel, can be much further off; none of those tests was on a magnet."}, "notes": ["Perturbation theory here doesn't take r²SCAN with spin, so the electronic permittivity, on which k² and g rest in part, is HSE06's. In our tests HSE06's electronic permittivity was 5% below the measured one in MnO, and 7 to 25% below PBEsol+U's in four oxides.", "The coefficients are the independent ones of one domain, in Voigt's notation, with x along a and y in the plane of a and b. e is for a held strain, and d for a free crystal. Both change sign in the inverted crystal.", "The values leave out spin–orbit coupling.", "The remaining notes are on the crystal's structure and ground state.", "In our tests on oxides, the gap in r²SCAN with a U missed measured ones by 0.5 eV on average, and was about as often too wide as too narrow.", "r²SCAN+U can choose the wrong magnetic order, or give one to a crystal that really has none.", "With a U, an order of the d orbitals can distort a crystal far more than it really does."], "caution": "The crystal's structure or ground state is in some doubt; see the notes after the results.", "values": {"largest_longitudinal_e_C_per_m2": 0.21, "largest_longitudinal_d_pC_per_N": 1.6, "largest_shear_d_pC_per_N": 3.0, "size_of_hydrostatic_d_pC_per_N": 1.0, "largest_longitudinal_g_mV_m_per_N": 9.0, "largest_thickness_coupling_k2_percent": 0.1, "largest_shear_thickness_coupling_k2_percent": 0.3, "largest_clamped_film_e31f_C_per_m2": 0.35, "largest_harvesting_figure_GPa": 0.66, "e_C_per_m2": {"e11": -0.05, "e12": 0.3, "e13": 0.19, "e14": -0.02, "e15": -0.1, "e16": 0.0, "e21": 0.01, "e22": 0.02, "e23": -0.02, "e24": 0.0, "e25": -0.11, "e26": 0.06, "e31": 0.02, "e32": -0.05, "e33": 0.0, "e34": 0.0, "e35": -0.17, "e36": -0.07}, "d_pC_per_N": {"d11": -1.1, "d12": 1.5, "d13": 0.5, "d14": -0.2, "d15": -1.4, "d16": 0.1, "d21": 0.1, "d22": 0.2, "d23": -0.2, "d24": 0.1, "d25": -1.4, "d26": 1.2, "d31": 0.0, "d32": -0.4, "d33": 0.2, "d34": 0.0, "d35": -2.1, "d36": -1.3}}, "structure": {"cell": {"a": 5.617, "b": 5.745, "c": 7.746, "alpha": 89.4, "beta": 89.52, "gamma": 86.14}, "sites": [["Ca", "1a", 0, 0, 0], ["Ca", "1a", 0.4891, 0.6028, 0.4982], ["La", "1a", 0.0069, 0.0951, 0.5012], ["La", "1a", 0.5189, 0.509, 0.0011], ["Mn", "1a", 0.0059, 0.5537, 0.2522], ["Mn", "1a", 0.5034, 0.0508, 0.7513], ["Sn", "1a", 0.0071, 0.5519, 0.7503], ["Sn", "1a", 0.5038, 0.0496, 0.2492], ["O", "1a", 0.0918, 0.5827, 0.0099], ["O", "1a", 0.2028, 0.8294, 0.7036], ["O", "1a", 0.2211, 0.8563, 0.2945], ["O", "1a", 0.2945, 0.3574, 0.2977], ["O", "1a", 0.314, 0.3401, 0.6999], ["O", "1a", 0.409, 0.0797, 0.9912], ["O", "1a", 0.589, 0.0175, 0.5094], ["O", "1a", 0.7061, 0.7706, 0.8011], ["O", "1a", 0.7149, 0.7445, 0.2088], ["O", "1a", 0.7893, 0.2393, 0.2022], ["O", "1a", 0.8164, 0.2696, 0.8008], ["O", "1a", 0.9098, 0.5251, 0.4929]], "relaxed_in": "r²SCAN+U (U = 1.7 eV on Mn)", "starting_structure": "a calculated one from the Alexandria database"}, "ground_state": {"method": "r²SCAN+U", "program": "dft", "energy_above_hull_meV_per_atom": 40, "magnetic_order": "ferromagnetic", "kind_of_order_is_decided_in_this_method": false}, "notes_on_the_results": {"notes": ["Elastic constants, with the atoms free and no field: C₁₁ = 255, C₁₂ = 109, C₁₃ = 112, C₂₂ = 238, C₂₃ = 106, C₃₃ = 280, C₄₄ = 89.8, C₅₅ = 78.1 and C₆₆ = 62.7 GPa, among others.", "The longitudinal e is largest in size along (x, y, z) = (0.56, 0.77, −0.31), at +0.21 C/m². Of that, −0.05 comes from the electrons with the atoms held, and +0.26 from the atoms' shifts.", "A plate's most nearly longitudinal thickness vibration has a coupling k² of up to 0.1%, with the plate's normal along (x, y, z) = (0.57, 0.79, −0.22). Along it, the static permittivity with the cell held is 19.3, and the stiffness against stretching is 209 GPa. A shear thickness vibration's k² is up to 0.3%, with the normal along (x, y, z) = (0.79, 0.57, 0.23). Its motion is along (x, y, z) = (−0.41, 0.86, −0.31), with an e of 0.18 C/m² in size and a stiffness at zero field of 64.2 GPa. The static permittivity along that normal is 20.0.", "In a film that its substrate holds in the plane, the transverse coefficient e₃₁,f, which is the charge on its faces for a stretch in the plane, is up to 0.35 C/m² in size, with the film's normal along (x, y, z) = (0.77, 0.26, 0.58). With that normal, e₃₁,f is +0.35 C/m² for a stretch along (x, y, z) = (−0.59, −0.03, 0.81), against +0.27 for one across that. Of the +0.35, +0.03 comes from the electrons with the atoms held, and +0.32 from the atoms' shifts. The harvesting figure e₃₁,f²/ε is up to 0.66 GPa, with the normal along (x, y, z) = (0.78, 0.26, 0.57), where the film's relative permittivity is 20.7.", "In size, the largest longitudinal d is 1.6 pC/N, along (x, y, z) = (0.85, 0.12, 0.52). The largest voltage coefficient g of a plate with electrodes on its faces, which is d over the free crystal's permittivity, both along its normal, is 9.0 mV m/N, along (x, y, z) = (0.87, 0.11, 0.49). The largest shear coefficient of any cut is 3.0 pC/N in size, with the field along (x, y, z) = (0.84, 0.54, 0.08), and the shear in a plane that contains the field. The hydrostatic coefficient, which is the polarisation that an equal pressure on all sides gives, is 1.0 pC/N in size.", "For comparison, the crystal was relaxed again and calculated wholly in PBEsol, with a U of 3.9 eV on Mn. Its volume there is 0.6% smaller. Its gap on the k-mesh is then 1.02 eV. That gives a largest longitudinal e of 0.24 C/m² and d of 1.7 pC/N. That relaxation, and any run in PBEsol with phonons or Berry phases, count in this record's times, but not in its values.", "The remaining notes are on the crystal's structure and ground state.", "The crystal's relaxation began in space group Pc with 20 atoms in the primitive cell, and didn't keep that symmetry.", "The magnetic order is undecided, since an order that lay near or below parallel spins in rougher runs has no final run on this structure.", "The gap depends on the magnetic order: on the k-points of the final runs in r²SCAN+U, an order with opposed spins at +1.9 meV per Mn has a gap about 0.6 eV wider than the given order's."]}, "run_times": {"this_property": ["r²SCAN+U finite-difference Γ-point phonons with their ground state (20 atoms, 96 k-points, spin-polarised): 21 min on 16 vCPUs (AMD EPYC).", "r²SCAN+U single point with Berry-phase polarisation, 134 runs (20 atoms, spin-polarised): from 42 s to 3.1 min (both of those: 245 k-points) on 16 vCPUs, summing to 3.1 h.", "HSE06 single point (20 atoms, 36 k-points, spin-polarised): 7.4 min on 16 vCPUs (AMD EPYC).", "HSE06 DFPT permittivity and Born charges with their ground state (20 atoms, 36 k-points, further k-points of its own for the field's response, spin-polarised): 8.8 min on 32 vCPUs (AMD EPYC).", "PBEsol+U single point, 5 runs (spin-polarised): from 28 s (40 atoms, 3×3×3 k-mesh) to 91 s (40 atoms, 96 k-points) on 16 vCPUs, summing to 4.8 min.", "PBEsol+U search for the lowest filling of the orbitals (40 atoms, 8 k-points, spin-polarised, light settings): 1.8 min on 4 vCPUs (Intel Xeon).", "PBEsol+U relaxation (40 atoms, 36 k-points, spin-polarised, 6 steps): 2.8 min on 16 vCPUs (Intel Xeon).", "PBEsol+U single point with band energies, 3 runs (20 atoms, 150 k-points, spin-polarised): from 32 s (bands at 15 k-points) to 2.4 min (bands at 144 k-points) on 16 vCPUs (Intel Xeon), summing to 3.6 min.", "PBEsol+U DFPT Γ-point phonons, permittivity and Born charges with their ground state (20 atoms, 96 k-points, further k-points of its own for the field's response, spin-polarised): 14 min on 16 vCPUs (Intel Xeon).", "PBEsol+U single point with Berry-phase polarisation, 13 runs (20 atoms, 180 k-points, spin-polarised): 37 to 75 s each on 16 vCPUs, summing to 12 min.", "Together these used 71 vCPU-hours."]}}